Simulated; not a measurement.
{"formula": "K2BaAcF8", "space_group": "I-4m2", "property": "Bader charges", "method": {"name": "r²SCAN, with Bader's analysis of the density", "program": "our DFT code", "known_error": "In our tests on over 100 crystals, our DFT code's and VASP's mean charges of an element differed by 0.01 e in the median, and by about 0.3 e at most, in perchlorates, where our DFT code's match a calculation with all the electrons."}, "notes": ["A Bader charge is not an oxidation state: in a salt it's usually smaller, and in an alloy it also counts how the atoms share the space.", "Our own script averages the atoms' charges, and gives any maximum of the density on a bond between two like atoms of a non-metal or metalloid to those atoms.", "Electrons between the atoms, as in an electride, count as an atom's unless the density has a maximum there.", "The values leave out spin–orbit coupling.", "The remaining notes are on the crystal's structure and ground state.", "r²SCAN can give a metal moments that are too large, or that the real one lacks, and can choose the wrong order."], "caution": "The crystal's structure or ground state is in some doubt; see the notes after the results.", "structure": {"cell": {"a": 6.129, "c": 12.176}, "sites": [["K", "2a", 0, 0, 0], ["K", "2c", 0, 0.5, 0.25], ["Ba", "2b", 0, 0, 0.5], ["Ac", "2d", 0, 0.5, 0.75], ["F", "16j", 0.2291, 0.2612, 0.63]], "relaxed_in": "r²SCAN", "starting_structure": "a calculated one from the Alexandria database"}, "values": {"mean_charges_e": {"K": 0.9, "Ba": 1.73, "Ac": 2.49, "F": -0.75}, "mean_basin_volumes_Å3": {"K": 19.0, "Ba": 24.0, "Ac": 21.2, "F": 16.9}}, "ground_state": {"method": "r²SCAN", "program": "our DFT code", "energy_above_hull_meV_per_atom": 78, "magnetic_order": "ferromagnetic", "kind_of_order_is_decided_in_this_method": false}, "notes_on_the_results": {"notes": ["The basins leave out 5% of the cell, where the density is under 0.001 electrons per bohr³.", "The remaining notes are on the crystal's structure and ground state.", "The magnetic order is undecided, since a rougher run with opposed spins, which are slight within the atomic spheres, ended near or below parallel spins and wasn't followed up.", "The ground state's Fermi level lies less than 0.1 eV below a gap of about 7.6 eV, with 1 hole between them for every 12 atoms. The crystal's carriers and moments are those of holes in its anions' p bands. A functional without exact exchange spreads such holes too far, and so can a hybrid on the same symmetric structure. A real crystal would probably trap them, on single anions or in bonds between two, and not be a magnetic metal.", "Spin–orbit coupling takes the ground state's density of states at the Fermi level from 1.30 to 0.56 per eV per atom. So large a change may come from a sharp peak, and is then unreliable."]}, "run_times": {"this_property": ["Our DFT code, r²SCAN single point with Bader charges (12 atoms, 392 k-points, spin-polarised): 95 s on 16 vCPUs (Intel Xeon)."]}}